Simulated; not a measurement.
{"formula": "YZn3Mn4O12", "space_group": "Im-3", "property": "electric field gradients and quadrupole couplings", "method": {"name": "r²SCAN+U (U = 1.7 eV on Mn)", "program": "dft", "known_error": "In our tests on 74 crystals, none a known magnet or with a U, 83 quadrupole couplings lay typically 10% from the measured ones, but small ones can be far off, and in four salts with nearly degenerate d orbitals Fe's Mössbauer splittings were mostly 1.6 to 3 times too large."}, "notes": ["The gradients are for atoms at rest. Vzz is the tensor's principal value of largest size. A coupling is the size of eQVzz/h, for the isotope's tabulated quadrupole moment Q (Stone, IAEA, INDC(NDS)-0833, 2021).", "The gradients are those of the magnetic state, whose order, uneven filling of the orbitals or slight distortion can give a site a gradient or an asymmetry that the structure's symmetry forbids. Where it makes a site's atoms differ, the largest is given. An NQR line leaves out the hyperfine field of that order, which would split it.", "The remaining notes are on the crystal's structure and ground state.", "r²SCAN+U can choose the wrong magnetic order, or give one to a crystal that really has none."], "caution": "Some of these results are doubtful; see the notes after them.", "structure": {"cell": {"a": 7.313}, "sites": [["Y", "2a", 0, 0, 0], ["Zn", "6b", 0, 0.5, 0.5], ["Mn", "8c", 0.25, 0.25, 0.25], ["O", "24g", 0, 0.183, 0.2951]], "relaxed_in": "r²SCAN+U (U = 1.7 eV on Mn)", "starting_structure": "a calculated one from the Open Quantum Materials Database"}, "values": {"sites": {"Y": {"Vzz_1e21_V_per_m2": 0.0}, "Zn": {"Vzz_1e21_V_per_m2": 16.3, "asymmetry": 0.12, "isotope": "67Zn", "quadrupole_coupling_size_MHz": 48.1, "highest_NQR_line_MHz": 14.4}, "Mn": {"Vzz_1e21_V_per_m2": -1.02, "asymmetry": 0.0, "Vzz_axis": "along ⟨111⟩", "isotope": "55Mn", "quadrupole_coupling_size_MHz": 8.13, "highest_NQR_line_MHz": 2.44}, "O": {"Vzz_1e21_V_per_m2": 7.61, "asymmetry": 0.76, "isotope": "17O", "quadrupole_coupling_size_MHz": 4.71, "highest_NQR_line_MHz": 1.3}}}, "ground_state": {"method": "r²SCAN+U", "program": "dft", "energy_above_hull_meV_per_atom": 89, "magnetic_order": "ferromagnetic"}, "notes_on_the_results": {"notes": ["Among the atoms of Mn, Vzz lies along 4 different directions.", "By Löwdin's projections, Mn's d orbitals hold 4.99 electrons, and dxy + dx²−y² − (dxz + dyz)/2 − dz² is −0.01, with z along the axis of Vzz. These counts move charge from anions to cations, so they compare only between sites with like neighbours, and to about 0.03 electron. A positive imbalance makes Vzz more positive, but uneven p orbitals, which aren't counted, often outweigh it.", "At Zn and O, a coarser mesh of k-points may change the gradient by up to a quarter, or by 0.04 × 10²¹ V/m² where it is small.", "The remaining notes are on the crystal's structure and ground state.", "The electrons with a U may settle in several states, and this is the lowest that a search found in this cell.", "The crystal comes out as a metal with its U, which suits insulators: a U favours moments, and an order of charges or orbitals that would open a gap can be missed."]}, "run_times": {"this_property": ["r²SCAN+U single point with electric field gradients, 2 runs (20 atoms, spin-polarised): 26 s (864 k-points) and 29 s (8×8×8 k-mesh) on 16 vCPUs.", "r²SCAN+U single point (20 atoms, 8×8×8 k-mesh, spin-polarised): 22 s on 16 vCPUs (AMD EPYC).", "Together these used 21 vCPU-minutes."]}}